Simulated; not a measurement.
{"formula": "Si2Se3S", "space_group": "Cm", "property": "point defect", "of": {"defect": "N on Se's site", "site": ["Se", "2a", 0.3727, 0, 0.0863]}, "method": {"name": "r²SCAN+rVV10 supercell at one k-point, searched from several starting structures in PBEsol, corrected for its size, and set against HSE06's band edges", "program": "VASP 6.6.1, with our DFT code for the band edges and the permittivity, and pydefect 0.10.1 for the correction", "known_error": "Twenty-four acceptors' levels were 0.26 eV from measured ones on average, and mostly too deep, and localised holes were up to 0.8 eV too deep; formation energies were 0.5 eV off for Schottky and Frenkel pairs, nearly all in halides, and a like calculation of neutral oxygen vacancies was 0.8 eV off."}, "notes": ["N₂ is taken as no richer than at 1000 K and 1 bar, and all else is at 0 K.", "The remaining notes are on the crystal's structure and ground state.", "The gap in r²SCAN+rVV10 is typically 20 to 30% too narrow, by our tests."], "caution": "Some of these results are doubtful; see the notes after them.", "structure": {"cell": {"a": 11.293, "b": 5.759, "c": 5.856, "beta": 121.02}, "sites": [["Si", "4b", 0, 0.2467, 0], ["Se", "2a", 0.1249, 0, 0.3472], ["Se", "2a", 0.3727, 0, 0.0863], ["Se", "2a", 0.6225, 0, 0.9012], ["S", "2a", 0.8865, 0, 0.6876]], "relaxed_in": "r²SCAN+rVV10", "starting_structure": "a calculated one from the Open Quantum Materials Database"}, "values": {"host_band_gap_eV": 2.89, "stable_charges": [0, -1], "further_charges_may_be_stable": true, "transition_levels": [{"charges": "0/-1", "above_valence_band_eV": 1.29, "below_conduction_band_eV": 1.6, "kind": "hole localised at the defect"}], "formation_energy_with_fermi_level_at_valence_band_top_eV": {"0": 2.42, "-1": 3.72}, "formation_energy_with_fermi_level_in_mid_gap_eV": 2.27, "growth_for_these_energies": {"favours_the_defect": "most", "chemical_potentials_from_elements_at_0_K_eV": {"N": -1.22, "Se": 0.0}, "in_equilibrium_with": ["the phases into which the crystal would decompose, in its place", "elemental Se", "solid SiSe₂ (structure by analogy)", "solid Si₃N₄ from the Materials Project"]}, "unpaired_electrons": {"0": 1, "-1": 0}, "capture_of_a_carrier": {"charge_before": 0, "captures": "electron", "zero_phonon_line_eV": 1.6, "relaxation_energy_eV": 0.67, "mean_phonon_energy_meV": 50, "huang_rhys_factor": null, "classical_barrier_to_nonradiative_capture_eV": 0.32, "emission_peak_if_radiative_eV": 0.92, "emission_width_at_300_K_eV": 0.5}}, "ground_state": {"method": "r²SCAN+rVV10", "program": "our DFT code", "energy_above_hull_meV_per_atom": 17, "magnetic_order": "none"}, "notes_on_the_results": {"notes": ["Charges from +1 to −1 were calculated, in a supercell of 48 atoms whose images lie 11.5 Å apart. There, at one mean-value k-point, away from Γ, VASP relaxed eleven defect structures with PBEsol, and then, with r²SCAN+rVV10, the best at each charge that the defect held. A relaxation stops, often at its first step in the second functional, once it is predicted to gain under 4 meV more in the first or 8 meV in the second, and that gain is counted. One that runs out of steps may have up to 50 meV left. The size correction (after Kumagai and Oba) uses a static permittivity of 4.0 to 8.8 by axis. Of three sites it is on the one that is lowest at a charge of −1, by 0.04 and 0.08 eV in PBEsol. Its other charges were started only there, and on another site its levels may differ.", "Aligned by the mean electrostatic potential, HSE06's valence-band top lies 0.36 eV below r²SCAN+rVV10's, and its conduction-band bottom 0.28 eV above r²SCAN+rVV10's, whose gap is 2.25 eV with the supercell's settings. Unless it is said below, a deep level stays put while those edges move, so its depth changes by that edge's shift.", "At the level (0/−1) the hole is localised on and around one N (one with 2 Si neighbours). Its energy is taken from the orbital that it empties, in the distorted cell with that orbital filled, since r²SCAN would spread it out, and moves with the valence-band top from r²SCAN to HSE06. It isn't known whether the defect can turn positive, since no starting structure put a second hole into the first one's distortion.", "At a charge of −1, it has 2 Si at 1.68 Å, where Se had 2 Si at 2.28 Å, and lies 0.7 Å off the site. At a charge of 0 the defect has the localised hole. 55% of its orbital is on one N, with 33% on one Se nearby. The N's 2 bonds to Si, of 1.68 Å, lengthen by 0.02 Å. The angle between those two bonds opens from 99° to 109°.", "These energies put the crystal 17 meV per atom above its competing phases of other formulas, which is within the functional's error, so it is taken as level with them, which narrows the chemical potentials' range or fixes them.", "At a charge of 0 the defect can capture an electron from the conduction-band bottom, which frees 1.60 eV. The atoms then move, by 5.0 amu^½ Å in mass-weighted distance, and give 0.67 eV to phonons, so the emission peaks at 0.92 eV. Of that relaxation, 0.08 eV is the correction for the cell's size, mostly for the ions' polarisation beyond it. The motion and its forces are only those within the cell. By the forces that set off that motion, the phonons' mean energy is 50 meV, and so the Huang–Rhys factor is 13. That makes the band 0.43 eV wide at half its height in the cold, and 0.50 eV at 300 K. The two states' parabolas cross 0.32 eV up, which is the classical barrier to capture without light. Any error in HSE06's gap passes into these energies. Stiff modes rule the phonons' mean energy, and far softer ones the atoms' motion, so that Huang–Rhys factor can't be trusted. In our tests in GaN, this method's emission peaks were 0.15 to 0.9 eV too low.", "At a charge of +1 at least one starting structure didn't settle, or rearranged the whole cell, and is left out.", "Only the nearest neighbours are listed, so longer bonds may be left out. HSE06 often makes so wide a gap too narrow, by a few tenths of an eV or, in the widest, by over 2 eV, so levels may lie further from one edge or both than is given, and one just inside the true gap may be missed. The edges' error also passes into the formation energies of charged states, and of those with a shallow or localised carrier."]}, "run_times": {"this_property": ["Our DFT code, r²SCAN single point, 2 runs (6 atoms): 9 s (60 k-points) and 13 s (245 k-points) on 4 vCPUs (AMD EPYC).", "Our DFT code, r²SCAN single point with band energies, 3 runs (6 atoms): from 8 s (60 k-points, bands at 15 k-points) to 16 s (60 k-points, bands at 118 k-points) on 4 vCPUs (AMD EPYC), summing to 36 s.", "Our DFT code, HSE06 single point with band energies (6 atoms, 60 k-points, bands at 3 k-points): 42 s on 16 vCPUs (AMD EPYC).", "Our DFT code, r²SCAN DFPT Γ-point phonons, permittivity and Born charges with their ground state (6 atoms, 120 k-points, further k-points of its own for the field's response): 22 s on 16 vCPUs (AMD EPYC).", "pydefect, finite-size charge corrections, 17 runs: 2 to 3 s each on 4 vCPUs, summing to 39 s.", "Its runs, timed or not, include those on the perfect crystal, and any on an element, but not those behind its hull of competing phases."]}}